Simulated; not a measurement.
{"formula": "RbTmP4O12", "space_group": "P2_1/c", "property": "point defect", "of": {"defect": "interstitial H"}, "method": {"name": "r²SCAN supercell at one k-point, searched from several starting structures in PBEsol, corrected for its size, and set against HSE06's band edges", "program": "VASP 6.6.1, with our DFT code for the band edges and the permittivity, and pydefect 0.10.1 for the correction", "known_error": "Hydrogen's levels were 0.07 eV from measured ones on average in eight semiconductors, though in wide gaps it came out deep where a shallow state is also seen; formation energies were 0.5 eV off for Schottky and Frenkel pairs, nearly all in halides, and a like calculation of neutral oxygen vacancies was 0.8 eV off."}, "notes": ["Charges from +1 to −1 were calculated, in a supercell of 72 atoms whose images lie 8.8 Å apart. There, at one mean-value k-point, away from Γ, VASP relaxed eleven defect structures with PBEsol, and then, with r²SCAN, the best at each charge that the defect held. A relaxation stops, often at its first step in the second functional, once it is predicted to gain under 4 meV more in the first or 8 meV in the second, and that gain is counted. One that runs out of steps may have up to 50 meV left. The size correction (after Kumagai and Oba) uses a static permittivity of 6.1 to 7.3 by axis.", "Aligned by the mean electrostatic potential, HSE06's valence-band top lies 0.85 eV below r²SCAN's, and its conduction-band bottom 0.32 eV above r²SCAN's, whose gap is 6.42 eV with the supercell's settings. The 4f electrons of Tm are held in the core, so any band edge, level or trapping that they would bring is left out. Unless it is said below, a deep level stays put while those edges move, so its depth changes by that edge's shift.", "Only its likeliest places were calculated, so a lower one may have been missed. Only the nearest neighbours are listed, so longer bonds may be left out. HSE06 often makes so wide a gap too narrow, by a few tenths of an eV or, in the widest, by over 2 eV, so levels may lie further from one edge or both than is given, and one just inside the true gap may be missed. The edges' error also passes into the formation energies of charged states, and of those with a shallow or localised carrier.", "The remaining notes are on the crystal's structure and ground state.", "Tm is calculated as trivalent, with its 4f electrons held in the core, so their moment and levels are left out. Its PAW file is pslibrary's, regenerated with an added f projector that was set by agreement with VASP.", "Tm's empty 4f level may really lie below the conduction band, and narrow the gap.", "The gap in r²SCAN is usually too narrow, unless a real 4f level lies inside it."], "caution": "Some of these results are doubtful; see the notes after them.", "values": {"host_band_gap_eV": 7.58, "stable_charges": [1, -1], "transition_levels": [{"charges": "+1/-1", "above_valence_band_eV": 4.35, "below_conduction_band_eV": 3.23}], "formation_energy_with_fermi_level_at_valence_band_top_eV": {"+1": -2.43, "-1": 6.27}, "formation_energy_with_fermi_level_in_mid_gap_eV": 1.36, "growth_for_these_energies": {"favours_the_defect": "most", "chemical_potentials_from_elements_at_0_K_eV": {"H": -0.71}, "in_equilibrium_with": ["H₂ gas at 1000 K and 1 bar"]}}, "structure": {"cell": {"a": 10.199, "b": 8.793, "c": 12.685, "beta": 124.13}, "sites": [["Rb", "4e", 0.2331, 0.0629, 0.0428], ["Tm", "4e", 0.3158, 0.7278, 0.8176], ["P", "4e", 0.0248, 0.0241, 0.2802], ["P", "4e", 0.1985, 0.6128, 0.0247], ["P", "4e", 0.3272, 0.1708, 0.3685], ["P", "4e", 0.3906, 0.0919, 0.7424], ["O", "4e", 0.0364, 0.5508, 0.9011], ["O", "4e", 0.0737, 0.5868, 0.7191], ["O", "4e", 0.1349, 0.5933, 0.3016], ["O", "4e", 0.1555, 0.1571, 0.3455], ["O", "4e", 0.1634, 0.7146, 0.0997], ["O", "4e", 0.269, 0.0469, 0.5967], ["O", "4e", 0.2807, 0.2102, 0.756], ["O", "4e", 0.2973, 0.6727, 0.9818], ["O", "4e", 0.3719, 0.0256, 0.3367], ["O", "4e", 0.4249, 0.5427, 0.325], ["O", "4e", 0.4317, 0.2437, 0.4949], ["O", "4e", 0.4745, 0.6773, 0.7429]], "relaxed_in": "r²SCAN", "starting_structure": "a calculated one from the Materials Project"}, "ground_state": {"method": "r²SCAN", "program": "our DFT code", "energy_above_hull_meV_per_atom": 0, "magnetic_order_without_4f_moments": "none"}, "notes_on_the_results": {"notes": ["The level (+1/−1) takes more than one electron at once (negative U), and there the charge 0 lies 0.56 eV higher with its electron self-trapped (and its self-interaction taken out).", "At a charge of +1, it has 1 O at 1.07 Å. At a charge of −1, it has 1 P at 1.41 Å, and one P atom has moved 0.9 Å towards it.", "These further numbers aren't settled. The distortion that traps the electron costs 3.70 eV, so that its light would peak at 1.21 eV.", "With the Fermi level at the valence-band top, the formation energy is 2.48 eV at a charge of 0. By these runs that charge is never stable.", "H₂ is taken as no richer than at 1000 K and 1 bar, and all else is at 0 K. Steam and hydrogen's other gaseous compounds are counted only as solids at 0 K, so in a crystal that hydrogen reduces easily the true formation energy is higher. With the Fermi level less than 2.43 eV above the valence-band top, or less than 1.31 eV below the conduction-band bottom, its energy is below zero, so it would form until it had pushed the Fermi level back."]}, "run_times": {"this_property": ["Our DFT code, r²SCAN single point (72 atoms, 18 k-points): 15 s on 16 vCPUs (AMD EPYC).", "Our DFT code, HSE06 single point with band energies (72 atoms, 8 k-points, bands at 1 k-point): 6.5 min on 32 vCPUs (Intel Xeon).", "Our DFT code, r²SCAN single point with band energies (72 atoms, 24 k-points, bands at 4 k-points): 28 s on 16 vCPUs (Intel Xeon).", "Our DFT code, r²SCAN DFPT Γ-point phonons, permittivity and Born charges with their ground state (72 atoms, 18 k-points): 2.2 h on 16 vCPUs (AMD EPYC).", "pydefect, finite-size charge corrections, 18 runs: 2 to 6 s each on 4 vCPUs (Intel Xeon), summing to 62 s.", "Its runs, timed or not, include those on the perfect crystal, and any on an element, but not those behind its hull of competing phases."]}}